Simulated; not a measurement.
{"subject": "Diffusion of one Ti adatom on W(110) under 1.5% of biaxial tension", "series": ["Adatoms on W(110) under 1.5% of biaxial tension, in which the adatom changes", "Ti adatoms on W(110), under strain, in which the biaxial strain changes"], "substrate": "The cell has W₆₄ and one adatom, in 11.12 × 11.12 Å at 109°, and is 22.2 Å high. It was cut from the bcc crystal (a = 3.162 Å in r²SCAN+rVV10), with close-packed rows along x, and its lowest 32 atoms are held. The clean slab was relaxed in each semilocal method, also from one random shake, which found nothing lower by over 0.02 eV. No other reconstruction was tried, whatever the real face does.", "method": {"r²SCAN+rVV10": "Plane-wave PAW in the DFT code, with a cutoff of 450 eV (the middle of a smooth one), 3 × 3 k-points centred on Γ, Gaussian smearing of 0.15 eV extrapolated to zero, and a dipole correction. Spin is collinear, with a free moment. Each site and saddle is converged to 0.03 eV/Å on DFT's own forces, and each saddle's DFT curvature along its path is negative or nearly zero, unless a doubt says otherwise. Forces had an SCF tolerance of 1e-6 eV an atom, which is looser than the default. Each energy had the default, and the program's search for lower electronic states.", "PBEsol": "Converged in the same way at its own lattice constant (-0.2%), with a cutoff of 420 eV. Its points began at r²SCAN+rVV10's, and it had no search of its own for other sites or paths.", "RPBE": "Converged in the same way at its own lattice constant (+1.1%), with a cutoff of 420 eV. Its points began at r²SCAN+rVV10's, and it had no search of its own for other sites or paths.", "search": "The learned potential PET-MAD-S v1.6.0 and then PET-OMAD-S v1.0.0, corrected to this case's 10 r²SCAN+rVV10 points, proposed the structures. From 6 unlike places it found 1 site and traced 2 paths between sites, and 2 exchanges with one surface atom, of which DFT followed the lowest if it came within about 0.6 eV of the hops. Every energy here is DFT's, but which sites a saddle joins, and the stability of each point in other directions, rest on that corrected potential. An exchange that DFT didn't follow can still end far below the adatom's lowest site.", "left_out": "The energies have no zero-point or thermal part, and no spin–orbit coupling. The cell is neutral, and the surface has no defects but those named."}, "known_errors": ["No measurement on a strained, capped, alloyed or partly covered metal was compared. Against 87 measured barriers on flat faces, mostly of metals, r²SCAN+rVV10's median error is 26% (0.08 eV), more often too high than too low, which misses our mark of 20%. Between cases that share an adatom or a substrate and differ by over 0.1 eV, it has the right order in 169 of 186 pairs, with a mean error of 47% of the mean difference. The measurements have errors too, and those of different laboratories sometimes differ severalfold. On the 67 that all three have, the median errors are 25% in r²SCAN+rVV10, 26% in PBEsol and 19% in RPBE.", "Against 26 measured adsorption energies of metal atoms, nearly all on metals, r²SCAN+rVV10's median error is 26% (0.53 eV; always guessing the measured median gives 15%), and it binds too strongly in 21. That misses our mark of 10%.", "A harder search from other starts, begun on another potential, was made for 24 random cases of this sort. It changed none of 31 barriers by over 0.03 eV, and 2 more had a value in only one of the searches. Rearranged structures are only met by chance, and it met one over 0.1 eV below the usual search's lowest in 1 of those cases. In one its lowest site was 1.6 eV (20%) higher.", "In 15 random cases on flat metals, two more layers with a finer k-mesh and more vacuum changed barriers by a mean of 0.01 eV (2% of their mean size) and at most 0.03 eV, and adsorption energies by a mean of 0.04 eV (1% or less of their mean size) and at most 0.14 eV. In 1 case the larger cell gave no barrier. In one more the two cells' lowest sites were unlike structures, 2.8 eV apart.", "In 11 random cases on flat metals, a wider cell changed barriers by a mean of 0.01 eV (3% of their mean size) and at most 0.07 eV, and adsorption energies by a mean of 0.04 eV (1% of their mean size) and at most 0.11 eV. In one more the two cells' lowest sites were unlike structures, 1.1 eV apart."], "meanings": "An adsorption energy is from the clean slab and the free atom, and is negative where the atom binds. A barrier for hopping is the highest saddle on the lowest route that was found from the adatom's lowest site to a copy of it, less that site's energy. A structure counts as rearranged, and not as a site, if an atom of the slab has left its place, or if the adatom lies over 2 Å below where it would touch the slab from above (by covalent radii).", "energies_eV": {"barrier for hopping, in the easiest direction": {"r²SCAN+rVV10": 0.511, "PBEsol": 0.491, "RPBE": 0.485}, "adsorption energy": {"r²SCAN+rVV10": -5.26, "PBEsol": -5.982, "RPBE": -5.051}}, "agreement_between_methods": ["The barrier for hopping spans 0.026 eV among these 3 methods, or 5% of their mean size.", "The adsorption energy spans 0.931 eV among these 3 methods, or 17% of their mean size.", "They agree on the sign of each energy that more than one of them gives."], "rates_per_second": {"about": "At 25, 100, 250 and 400 °C, for crossing one copy of that saddle from the site that its barrier counts from, by transition-state theory with no tunnelling or recrossing. Every method takes r²SCAN+rVV10's prefactors, which treat the adatom alone, on a held slab, as a quantum harmonic oscillator. The prefactors haven't been checked against measurements, and an error of 0.1 eV in a barrier changes a rate 49-fold at 25 °C and 5.6-fold at 400 °C.", "hopping, in the easiest direction": {"prefactor": "3.1e12, 3.1e12, 3.1e12, 3.1e12 (from vibrations of 2.5, 4.5 and 7.7 THz at the site, and 3.9 and 7.4 THz across the saddle)", "r²SCAN+rVV10": "7.1e3, 3.9e5, 3.7e7, 4.6e8", "PBEsol": "1.6e4, 7.2e5, 5.7e7, 6.4e8", "RPBE": "2.0e4, 8.7e5, 6.5e7, 7.2e8", "fastest_over_slowest": "2.8, 2.2, 1.8, 1.6"}}, "routes_in_r²SCAN+rVV10": {"barrier for hopping, in the easiest direction": "Routes of this height span the whole plane. On the corrected potential one of them has 1 move, of 2.8 Å, and advances by (-0.9, 2.6) Å."}, "sites_and_saddles_in_r²SCAN+rVV10": {"lowest site": {"place": "a long bridge (the lattice's own site)", "nearest_neighbours_A": "2 W at 2.56, 2 W at 2.93", "height_over_the_clean_slab's_outermost_atom_A": 1.97, "most_displaced_atom_of_the_slab": "W, by 0.07 Å", "adatom's_Bader_charge_e": 0.83, "adatom's_Hirshfeld_moment_muB": 1.21, "cell's_moment_muB": 1.41, "change_in_the_work_function_eV": -0.75, "atoms_around_the_adatom_A": "Ti 0.00 0.00 0.00; W 0.94 1.33 -1.98; W -0.94 -1.33 -1.98; W 1.82 -1.29 -1.91; W -1.82 1.29 -1.91; W 0.00 0.00 -4.12"}, "saddle of the hop": {"energy_over_the_lowest_site_eV": 0.511, "place": "a short bridge", "nearest_neighbours_A": "2 W at 2.52", "height_over_the_clean_slab's_outermost_atom_A": 2.03, "most_displaced_atom_of_the_slab": "W, by 0.07 Å", "adatom's_Bader_charge_e": 0.82, "adatom's_Hirshfeld_moment_muB": 1.29, "cell's_moment_muB": 1.33, "change_in_the_work_function_eV": -0.76, "adatom's_rough_share_of_the_motion_along_the_path": 0.97, "atoms_around_the_adatom_A": "Ti 0.00 0.00 0.00; W 1.45 0.03 -2.06; W -1.45 -0.03 -2.06; W -0.45 -2.57 -1.98; W 0.45 2.57 -1.98; W 2.32 -2.60 -1.99; W -2.32 2.60 -1.99"}}, "clean_surface": {"work_function_eV": {"r²SCAN+rVV10": 4.92, "PBEsol": 4.86, "RPBE": 4.61}, "top_layer's_d_band_centre_from_the_Fermi_level_eV": {"r²SCAN+rVV10": {"W": 0.03}}}, "free_atom": {"moment_muB": {"r²SCAN+rVV10": 4.0, "PBEsol": 4.0, "RPBE": 3.7}, "note": "Each is that method's lowest state, while the real atom has 2 unpaired electrons (by ASE's table)."}, "run_times": ["r²SCAN+rVV10 relaxation of a bulk metal in the DFT code (1 atoms): 9 s on 8 vCPUs (AMD EPYC).", "r²SCAN+rVV10 relaxation of a clean slab (64 atoms): 472 s on 16 vCPUs (AMD EPYC).", "search for sites and paths on the learned potential PET-MAD-S v1.6.0 (65 atoms): 201 s on 8 vCPUs (AMD EPYC).", "r²SCAN+rVV10 single points that steer the search in the DFT code, 3 runs (65 atoms): 12 to 20 s each on one H100.", "search for sites and paths on the learned potential PET-OMAD-S v1.0.0, corrected to the DFT points so far, 2 runs (65 atoms): 94 to 98 s each on 8 vCPUs (AMD EPYC, Intel Xeon).", "r²SCAN+rVV10 points that settle a minimum, and its search for lower states, in the DFT code (65 atoms): 33 s on one H100.", "r²SCAN+rVV10 points that settle a saddle, and its search for lower states, in the DFT code (65 atoms): 40 s on one H100.", "r²SCAN+rVV10 single point of a clean slab, with the search for lower states, in the DFT code (64 atoms): 1,197 s on 16 vCPUs (AMD EPYC).", "r²SCAN+rVV10 states of a free atom in the DFT code (1 atoms): 146 s on 8 vCPUs (AMD EPYC).", "r²SCAN+rVV10 single points for the adatom's vibrations in the DFT code, 2 runs (65 atoms): 33 to 38 s each on one H100.", "PBEsol relaxation of a bulk metal in the DFT code (1 atoms): 8 s on 8 vCPUs (AMD EPYC).", "PBEsol relaxation of a clean slab, 2 runs (64 atoms): 21 to 381 s each on 16 vCPUs (AMD EPYC, Intel Xeon).", "PBEsol single point of a clean slab, with the search for lower states, in the DFT code (64 atoms): 325 s on 16 vCPUs (AMD EPYC).", "PBEsol states of a free atom in the DFT code (1 atoms): 24 s on 8 vCPUs (AMD EPYC).", "PBEsol points that settle a minimum, and its search for lower states, in the DFT code (65 atoms): 35 s on one H100.", "PBEsol points that settle a saddle, and its search for lower states, in the DFT code (65 atoms): 48 s on one H100.", "RPBE relaxation of a bulk metal in the DFT code (1 atoms): 7 s on 8 vCPUs (AMD EPYC).", "RPBE relaxation of a clean slab, 2 runs (64 atoms): 24 to 1,897 s each on 16 vCPUs (AMD EPYC, Intel Xeon).", "RPBE single point of a clean slab, with the search for lower states, in the DFT code (64 atoms): 338 s on 16 vCPUs (Intel Xeon 6975P-C).", "RPBE states of a free atom in the DFT code (1 atoms): 65 s on 8 vCPUs (AMD EPYC).", "RPBE points that settle a minimum, and its search for lower states, in the DFT code (65 atoms): 27 s on one H100.", "RPBE points that settle a saddle, and its search for lower states, in the DFT code (65 atoms): 32 s on one H100."]}